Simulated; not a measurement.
{"material": "amorphous Ti₈₅Ba₁₀Zr₅ oxide", "nominal_atomic_percent": {"Ba": 3.45, "O": 65.52, "Ti": 29.31, "Zr": 1.72}, "how_its_cells_were_made": "The learned potential PET-MAD-S 1.6 cooled 6 melts of about 100 atoms (starting temperature 2900 to 3300 K) at 63 to 72 K/ps, with its pressure corrected to DFT's, to 45% of their starting temperature, and then to 300 K in a few ps. VASP, in r²SCAN+rVV10 without spin, then relaxed each glass's atoms and volume at 0 K. Springs kept the hot anions from pairing. So fast a quench leaves more disorder than a real glass has, and the composition may really crystallise or unmix.", "cells": 6, "density": {"method": "The volume that VASP's r²SCAN+rVV10 gave after the learned potential's quench.", "known_error": "It was 4% from the measured density (root mean square) in 45 oxide glasses and dense films.", "g_per_cm3": 4.25}, "thermal_conductivity": {"method": "Calculated by the harmonic theory of Allen and Feldman, in r²SCAN+rVV10 without spin, by our plane-wave PAW DFT code. That relaxed each cell's atoms again at its volume, to 0.003 eV/Å, and found its force constants by perturbation theory, at 500 eV and Γ. They were interpolated to 4×4×4 wavevectors, with the long-ranged forces of the Born charges. A mode's diffusivity sums its couplings to the others by the heat flux, and we gave that sum's delta function a Gaussian's standard deviation of 1.2 meV, which is four spacings of the lower half of the modes. The modes have Bose–Einstein statistics, and the structure is frozen at every temperature. Anharmonicity, the long free paths of sound waves, any electrons' heat and a film's interfaces are left out.", "known_error": "It usually reads low, and it failed its check on films. For about 55 bulk oxide glasses at room temperature, it gave a median 0.8 of the measured value, and 0.65 to 1.1 for eight in ten. About a quarter of those were measured as diffusivities, which we multiplied by our own heat capacities. For 19 oxide and nitride films the median was 0.8 too, but that range was 0.5 to 1.6, and it predicted the changes between one laboratory's films no better than assuming none. In–Zn and In–Ga–Zn oxides read 0.45 to 0.75, and no oxide of Hf or Zr could be checked. Other temperatures are nearly unchecked, and the cold values can be much lower still, as Si₃N₄'s was at 100 K.", "numerical_tests": "In tests on three to fourteen oxide cells each, other k-points, a higher cutoff or HSE06 moved the value at 300 K by under 2%. Twice the atoms moved Al₂O₃'s by 2%, and SiO₂'s by −1 ± 8%. VASP's force constants, with our own sum, agreed within 3% in two cells.", "at_300_k_w_per_m_k": 1.05, "its_standard_error_over_the_cells": 0.02, "by_cell_at_300_k_w_per_m_k": {"1": 1.08, "2": 0.992, "3": 1.05, "4": 1.08, "5": 1.07, "6": 1.01}, "thermal_diffusivity_at_300_k_mm2_per_s": 0.413, "by_temperature_w_per_m_k": {"100 K": 0.471, "150 K": 0.69, "200 K": 0.849, "250 K": 0.964, "300 K": 1.05, "400 K": 1.15, "500 K": 1.21, "600 K": 1.25}}, "minimum_thermal_conductivity": {"method": "Cahill and Pohl's formula, for comparison, with the speeds of sound from Voigt's averages of VASP's r²SCAN+rVV10 elastic constants. For those a learned potential proposed how the ions follow a strain.", "known_error": "For about 75 oxides and nitrides, the value at 300 K was a median 1.0 times the measured one, and 0.7 to 1.6 for eight in ten. Such cells' Young's moduli average about a fifth under the measured ones, so the speeds are probably a tenth low.", "longitudinal_and_transverse_speeds_km_per_s": [6.17, 3.16], "at_300_k_w_per_m_k": 1.1, "at_high_temperature_w_per_m_k": 1.3}, "thermodynamics": {"method": "Our harmonic sums over the same r²SCAN+rVV10 modes of our DFT code, at constant volume.", "known_error": "They weren't checked against measurements. They leave out anharmonicity, expansion, the glass transition and the configurational entropy.", "heat_capacity_j_per_g_k": {"100 K": 0.225, "150 K": 0.356, "200 K": 0.46, "250 K": 0.538, "300 K": 0.596, "400 K": 0.671, "500 K": 0.714, "600 K": 0.74}, "vibrational_entropy_at_300_k_j_per_k_and_mole_of_atoms": 18.2, "zero_point_energy_mev_per_atom": 72.3}, "vibrations": {"method": "Our sums over the same harmonic r²SCAN+rVV10 modes and Allen–Feldman diffusivities of our DFT code, with the cells pooled. A participation ratio is 1 where all atoms share a mode's energy equally.", "known_error": "They weren't checked against measurements. In four cells of various glasses, VASP's wavenumbers agreed within about 5 cm⁻¹ (root mean square). So small a cell describes the lowest band poorly, and overstates a localised mode's participation ratio.", "columns": ["per cent of the modes", "their mean diffusivity in mm²/s", "per cent of the conductivity at 300 K", "their mean participation ratio at Γ", "per cent of the infrared intensity at Γ, by the Born charges of every cell"], "by_wavenumber_per_cm": {"0 to 50": [1.1, 1.067, 3.9, 0.07, 0.1], "50 to 100": [5.8, 0.535, 10.0, 0.17, 0.9], "100 to 150": [7.4, 0.524, 12.3, 0.39, 1.6], "150 to 200": [8.5, 0.479, 12.7, 0.45, 3.0], "200 to 250": [8.9, 0.434, 11.5, 0.46, 5.9], "250 to 300": [8.7, 0.415, 10.2, 0.46, 9.0], "300 to 350": [8.0, 0.402, 8.7, 0.47, 10.8], "350 to 400": [7.5, 0.364, 6.9, 0.44, 10.0], "400 to 450": [7.1, 0.334, 5.6, 0.43, 10.7], "450 to 500": [7.0, 0.317, 4.8, 0.4, 11.4], "500 to 550": [6.5, 0.294, 3.8, 0.38, 10.7], "550 to 600": [5.5, 0.287, 2.9, 0.35, 8.2], "600 to 650": [4.7, 0.283, 2.2, 0.34, 6.3], "650 to 700": [2.8, 0.26, 1.1, 0.28, 3.3], "700 to 750": [2.4, 0.312, 1.0, 0.3, 2.2], "750 to 800": [2.7, 0.337, 1.1, 0.29, 2.4], "800 to 850": [2.8, 0.307, 0.9, 0.23, 2.0], "850 to 900": [2.0, 0.242, 0.4, 0.15, 1.0], "900 to 950": [0.6, 0.25, 0.1, 0.08, 0.5]}}, "dielectric_response": {"method": "Perturbation theory in r²SCAN+rVV10 by our DFT code, on a shifted 2×2×2 mesh, with the ions' part from the harmonic modes at Γ. One soft mode can dominate that part in a cell, so these are medians over every cell.", "known_error": "These weren't themselves checked against measurements. In 356 oxide cells both constants were a median 2% above those of a method in VASP, whose static constant erred by about 25% against measured oxides. That one was 1.6 to 1.8 times too high for five of nine films with much La or Zr, and only 0.4 to 0.6 of the four highest measured constants, those of Nb₂O₅, SrTa₂O₆, LaLuO₃ and a bismuth borate.", "electronic_dielectric_constant": 5.17, "static_dielectric_constant": 27.9, "mean_born_charges_e": {"Ba": 2.98, "O": -2.62, "Ti": 5.17, "Zr": 5.59}}, "run_times": ["r²SCAN+rVV10 relaxation, perturbation theory with a field and Allen–Feldman sums in our DFT code, 6 runs (99 to 101 atoms): 510 to 597 s each on 16 vCPUs (AMD EPYC)."]}